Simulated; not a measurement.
{"formula": "KIn(BF4)2", "space_group": "P-3", "property": "spin–orbit splittings at the band edges", "method": {"name": "r²SCAN with spin–orbit coupling", "program": "dft", "known_error": "In our tests on 11 semiconductors with no atom heavier than tellurium, r²SCAN's split-off energies were typically 5% under the measured ones (in Carrier and Wei, arXiv:cond-mat/0403409), while its gaps are usually too narrow, and its spin splittings have had only one test against measurement (Sakano et al., arXiv:1205.3005)."}, "notes": ["The bands, and so the gap, were made self-consistent with spin–orbit coupling, with no atom moved.", "The crystal has an inversion, which with time reversal keeps every level twofold, so no band's spins are split.", "Coordinates of k are in the reciprocal axes of the conventional cell.", "The remaining notes are on the crystal's structure and ground state.", "The gap of a halide in r²SCAN is typically 25 to 35% too narrow, by our tests."], "values": {"r²SCAN_gap_without_the_coupling_eV": 5.3, "r²SCAN_gap_with_the_coupling_eV": 5.27, "valence_top_at": "near k = (0.67, −0.33, 0.25)", "conduction_bottom_at": "A", "valence_spin_splitting_meV": 0, "valence_spin_splitting_coefficient_α_eV_Å": 0, "conduction_spin_splitting_meV": 0, "conduction_spin_splitting_coefficient_α_eV_Å": 0}, "structure": {"cell": {"a": 5.272, "c": 8.513}, "sites": [["K", "1a", 0, 0, 0], ["In", "1b", 0, 0, 0.5], ["B", "2d", "1/3", "2/3", 0.2753], ["F", "2d", "1/3", "2/3", 0.4398], ["F", "6g", 0.114, 0.3932, 0.2202]], "relaxed_in": "r²SCAN", "starting_structure": "a calculated one from the Alexandria database"}, "ground_state": {"method": "r²SCAN", "program": "dft", "energy_above_hull_meV_per_atom": 30, "magnetic_order": "none"}, "notes_on_the_results": {"notes": ["Without the coupling, neither edge is a threefold level that lies clear of the other bands, so no split-off energy is given."]}, "run_times": {"this_property": ["r²SCAN+SOC single point with band energies (12 atoms, 48 k-points, with a search for the band edges over many further k-points): 18 s on 16 vCPUs (Intel Xeon)."]}}